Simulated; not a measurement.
{"film": "amorphous InGaZnO₄ of low density (5.24 g/cm³)", "defect": "an oxygen vacancy", "method": "Plane-wave PAW DFT in VASP 6.6.1, with the potentials In_d, Ga_d_GW, Zn, O and H, at 450 eV, in a periodic amorphous cell of about 72 metal atoms, made self-consistent at the one k-point (¼, ¼, ¼). Each run begins with a rough one in PBEsol, which in a charged cell gives a BRMIX warning, as it starts from neutral atoms. Every run is a single point at a structure that r²SCAN relaxed in our DFT code, in a cell that a learned potential had quenched. A defect's structure is a minimum from a search about one site. It needn't be the lowest there, nor its charge the stable one. The cell has one defect for about 100 O, and a uniform background cancels any charge. Its O are matched to the perfect film's by the least movement, which also names any vacant site, and a distance from the defect is from the nearest of that site and its H. The O K edge is the absorption of X-rays by one O's 1s electron, in the dipole approximation, as the mean of three polarisations. The cell is made self-consistent, without spin, with a whole 1s electron or half of one taken from that O and from the cell, in the meta-GGA r²SCAN or LAK. With that density held, the empty levels are found at four special k-points. A line's energy is its level, plus the cost in total energy of the whole hole in the same functional, plus one constant for each method, which puts crystalline ZnO's highest peak at 537.6 eV, the median of seven published spectra, which span 1.1 eV. Lines are Gaussians, 1 eV wide at half height, and there are no vibrations or excitations of a second electron. Everything is for 528 to 548 eV. The edge is where the cross-section first reaches 0.25 Mb, the mean energy is weighted by it, and a peak is a maximum that stands out by 3% of the highest. An initial-state shift is the depth of r²SCAN's 1s level with no hole, less the mean in the perfect cell. For that, the levels of the half of the atoms that lie furthest from the defect are aligned with the perfect cell's. The O is the hydroxyl's, or at a vacancy the one within 4 Å whose level the vacancy changes most, up or down. It's compared with the O at the same site of the perfect film. A film's spectrum would be the mean over all its O. The initial-state shifts aren't corrected for the charged defect's periodic images or background. In, Ga and Zn count as bonded to O within 2.65, 2.35 and 2.5 Å, and to H within 2.45, 2.2 and 2.25, and H to O within 1.3.", "film's_making": "The film is modelled by 8 cubic, periodic and stoichiometric cells of 168 atoms, with no surface and no hydrogen of their own. A learned potential cooled each from a melt, at 10 K/ps from 1,900 to 700 K, in a swollen box that it then released, which left it less dense, with wider voids. r²SCAN relaxed the cells to zero pressure, though a cube keeps a shear stress of about 1 GPa, and aged them: it put a vacancy (neutral, and +2) or a proton at each O, or a hydride beside each metal atom, relaxed, undid that and relaxed again, and kept any form that was over 0.04 eV lower with no O–O or metal–metal bond. A wider search can still find lower ones. A sputtered or ALD film isn't made so, and its structure may differ.", "known_errors": "At three sites in r²SCAN with a whole hole, a 3×3×3 mesh in place of the four k-points changed the cross-section by 1% on average, and moved the edge and peaks by at most 0.1 eV, though a faint peak can come or go. No larger cell was tried, and no second code has repeated a spectrum.", "lab_check": "Six measured peaks of crystalline β-Ga₂O₃, In₂O₃ and Mg(OH)₂ were compared with our nearest ones. On the scale that we had fixed beforehand, from the highest peaks of ZnO and MgO, r²SCAN's with a whole hole were 1.0 eV off on average, or 30% of the peaks' spacing, which misses our bar of 15%. That matched different peaks of MgO, so after seeing the spectra we set the scale here on ZnO alone. On it the miss is 0.5 eV (15%) with a whole hole in either functional, which is no fresh test. Half a hole does as well on the oxides, but gives no separate first peak in the hydroxide. The heights weren't checked, and we found no measured spectrum of a film like these or of a defect.", "series": "O K edges: oxygen vacancies in amorphous InGaZnO₄ of low density (5.24 g/cm³)", "cell": {"name": "cell 6, site 162", "atoms_with_no_defect": "In24 Ga24 Zn24 O96", "side_Å": 13.49, "film's_density_g/cm³": 5.24}, "charge": "+2", "metals_about_the_vacant_site_in_the_perfect_film": "InZn2", "atoms_within_4_Å_of_the_defect_or_described_below,_by_their_numbers_in_this_cell,_xyz_in_Å": "the vacant site: 0.00 0.00 0.00; Zn 53: -0.63 -1.84 -1.05; In 1: -1.34 1.65 -1.03; O 150: 0.64 2.11 -0.91; O 101: -0.24 -2.26 0.96; O 157: -1.18 -0.59 -2.38; Zn 57: 2.94 0.21 0.28; O 117: 1.33 -2.35 -1.26; Ga 37: 1.55 -2.60 0.61; Ga 33: 1.21 2.82 0.72; O 89: 2.71 -1.38 1.29; O 144: 2.65 1.81 1.21; O 75: -3.21 0.67 -1.10; O 122: -0.19 3.13 1.78; O 134: 3.26 -0.06 -1.60; Ga 24: 2.44 -1.42 -2.52; O 137: -1.81 -3.36 -0.96; O 138: -2.55 3.00 0.12; Ga 31: -1.50 -3.59 0.81", "about_this_form": ["A wider search in r²SCAN has since found a lower form at this site and charge."], "O": "atom 150", "is": "the most changed O within 4 Å", "neighbours_(and_how_many_O_each_metal_has)": "Ga at 1.87 Å (4 O), In at 2.03 Å (5 O), In at 2.19 Å (5 O)", "from_the_defect_Å": 2.39, "in_the_perfect_film": "Ga at 1.85 Å (4 O), In at 2.02 Å (5 O), In at 2.08 Å (5 O)", "moved_from_there_Å": 0.41, "initial-state_shift_in_r²SCAN_eV": 0.9, "of_which_the_change_from_the_perfect_film_eV": 1.02, "absorption_in_the_perfect_film": {"cross-section_in_Mb_at_every_0.5_eV_from_528_eV": {"r²SCAN, whole hole": "0.00 0.00 0.00 0.00 0.00 0.01 0.06 0.16 0.36 0.62 0.74 0.66 0.61 0.60 0.66 0.78 0.80 0.74 0.70 0.80 0.95 1.01 0.95 0.79 0.64 0.55 0.48 0.46 0.47 0.43 0.36 0.30 0.29 0.29 0.29 0.31 0.32 0.30 0.27 0.28 0.30", "r²SCAN, half a hole": "0.00 0.00 0.00 0.00 0.01 0.03 0.08 0.18 0.35 0.59 0.75 0.72 0.61 0.55 0.61 0.68 0.74 0.76 0.77 0.85 0.99 1.20 1.25 1.09 0.95 0.79 0.64 0.63 0.64 0.57 0.46 0.40 0.38 0.36 0.37 0.37 0.34 0.31 0.31 0.32 0.35", "LAK, whole hole": "0.00 0.00 0.00 0.00 0.00 0.02 0.07 0.18 0.39 0.63 0.69 0.61 0.57 0.58 0.64 0.76 0.80 0.72 0.69 0.80 0.89 0.96 0.92 0.77 0.63 0.53 0.45 0.44 0.46 0.42 0.34 0.29 0.28 0.29 0.29 0.31 0.31 0.29 0.26 0.28 0.31"}, "peaks_in_eV_(and_Mb)": {"r²SCAN, whole hole": "532.9 (0.74), 535.8 (0.80), 538.5 (1.01)", "r²SCAN, half a hole": "533.1 (0.76), 538.8 (1.26)", "LAK, whole hole": "532.8 (0.70), 535.9 (0.80), 538.6 (0.97), 545.8 (0.32)"}, "edge_eV": {"r²SCAN, whole hole": 531.76, "r²SCAN, half a hole": 531.75, "LAK, whole hole": 531.7}, "mean_energy_eV": {"r²SCAN, whole hole": 538.52, "r²SCAN, half a hole": 538.86, "LAK, whole hole": 538.5}}, "absorption_with_the_defect": {"cross-section_in_Mb_at_every_0.5_eV_from_528_eV": {"r²SCAN, whole hole": "0.00 0.00 0.00 0.00 0.01 0.11 0.31 0.34 0.51 0.74 0.71 0.59 0.56 0.65 0.68 0.74 0.80 0.81 0.80 0.77 0.77 0.74 0.65 0.62 0.62 0.57 0.53 0.48 0.41 0.39 0.38 0.36 0.31 0.28 0.28 0.28 0.28 0.27 0.27 0.27 0.28", "r²SCAN, half a hole": "0.00 0.00 0.00 0.00 0.02 0.12 0.30 0.40 0.58 0.78 0.81 0.67 0.61 0.62 0.65 0.69 0.75 0.85 0.95 0.97 0.93 0.86 0.87 0.90 0.85 0.79 0.73 0.61 0.53 0.51 0.49 0.43 0.36 0.35 0.34 0.33 0.31 0.29 0.28 0.29 0.30", "LAK, whole hole": "0.00 0.00 0.00 0.00 0.04 0.20 0.33 0.29 0.53 0.71 0.65 0.57 0.60 0.65 0.62 0.67 0.76 0.80 0.79 0.77 0.77 0.70 0.63 0.64 0.61 0.54 0.50 0.45 0.39 0.38 0.38 0.35 0.29 0.27 0.28 0.28 0.28 0.27 0.25 0.25 0.27"}, "peaks_in_eV_(and_Mb)": {"r²SCAN, whole hole": "532.6 (0.75), 536.2 (0.81)", "r²SCAN, half a hole": "532.8 (0.83), 537.3 (0.97), 539.4 (0.90)", "LAK, whole hole": "530.9 (0.33), 532.5 (0.72), 534.4 (0.65), 536.6 (0.80)"}, "edge_eV": {"r²SCAN, whole hole": 530.83, "r²SCAN, half a hole": 530.85, "LAK, whole hole": 530.61}, "mean_energy_eV": {"r²SCAN, whole hole": 538.16, "r²SCAN, half a hole": 538.38, "LAK, whole hole": 538.1}}, "change_from_the_perfect_film_eV": {"edge": {"r²SCAN, whole hole": -0.94, "r²SCAN, half a hole": -0.9, "LAK, whole hole": -1.09}, "mean energy": {"r²SCAN, whole hole": -0.36, "r²SCAN, half a hole": -0.48, "LAK, whole hole": -0.41}}, "run_times": ["r²SCAN ground state, with core levels and field gradients, in VASP, 2 runs (167 to 168 atoms): 694 to 827 s each on 16 vCPUs (AMD EPYC).", "r²SCAN single point with a core hole, and its absorption at that density, in VASP, 2 runs (167 to 168 atoms): 2,027 to 4,120 s each on 16 vCPUs (AMD EPYC, Intel Xeon).", "r²SCAN single point with half a core hole, and its absorption at that density, in VASP, 2 runs (167 to 168 atoms): 2,455 to 2,579 s each on 16 vCPUs (AMD EPYC, Intel Xeon).", "LAK single point with a core hole, and its absorption at that density, in VASP, 2 runs (167 to 168 atoms): 3,142 to 3,225 s each on 16 vCPUs (AMD EPYC).", "LAK ground state, with core levels and field gradients, in VASP, 2 runs (167 to 168 atoms): 710 to 783 s each on 16 vCPUs (AMD EPYC, Intel Xeon)."]}